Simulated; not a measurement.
{"formula": "LiNd2OsO6", "space_group": "P2_1/c", "property": "electric field gradients and quadrupole couplings", "method": {"name": "r²SCAN", "program": "our DFT code", "known_error": "These runs use our DFT code's usual PAW data, as the ground state did."}, "notes": ["The gradients are for atoms at rest. Vzz is the tensor's principal value of largest size. A coupling is the size of eQVzz/h, for the isotope's tabulated quadrupole moment Q (Stone, IAEA, INDC(NDS)-0833, 2021). A site's number counts its element's sites in the structure's order.", "Spin–orbit coupling is left out, which can move the gradients at and beside Os. In our tests it moved some heavy elements' by next to nothing, and Bi's in Bi₂Se₃ by over half.", "We haven't compared a gradient at Os with measurement, so the known error doesn't cover it.", "The gradient at Os depends on how its open d shell is filled, which spin–orbit coupling, left out here, can change. In our tests on four salts of Fe with nearly degenerate d orbitals, the splittings were mostly 1.6 to 3 times too large.", "Any hyperfine field from the 4f moments of Nd is left out.", "The remaining notes are on the crystal's structure and ground state.", "Nd is calculated as trivalent, with its 4f electrons held in the core, so their moment and levels are left out. Its PAW file is pslibrary's, regenerated with an added f projector that was set by agreement with VASP.", "With spin–orbit coupling a gap in r²SCAN is usually too narrow, so it needn't be nearer the real one than the gap without.", "The ground state's values with spin–orbit coupling are our DFT code's without it, plus the changes that VASP finds in r²SCAN, since our DFT code can't add it with our PAW files that hold 4f electrons in the core.", "The magnetic orders were compared without spin–orbit coupling, which is strong on Os, and can change which is lowest.", "r²SCAN can choose the wrong magnetic order, or give one to a crystal that really has none."], "caution": "The crystal's structure or ground state is in some doubt; see the notes after the results.", "values": {"sites": {"Li": {"Vzz_1e21_V_per_m2": -0.069, "asymmetry": 0.45, "isotope": "7Li", "quadrupole_coupling_size_MHz": 0.067, "highest_NQR_line_MHz": 0.035}, "Nd": {"Vzz_1e21_V_per_m2": null}, "Os": {"Vzz_1e21_V_per_m2": 3.13, "asymmetry": 0.75, "isotope": "189Os", "quadrupole_coupling_size_MHz": 65.1, "highest_NQR_line_MHz": 35.5}, "O1": {"Vzz_1e21_V_per_m2": 4.88, "asymmetry": 0.56, "isotope": "17O", "quadrupole_coupling_size_MHz": 3.02, "highest_NQR_line_MHz": 0.858}, "O2": {"Vzz_1e21_V_per_m2": 5.54, "asymmetry": 0.61, "isotope": "17O", "quadrupole_coupling_size_MHz": 3.43, "highest_NQR_line_MHz": 0.967}, "O3": {"Vzz_1e21_V_per_m2": 5.08, "asymmetry": 0.23, "isotope": "17O", "quadrupole_coupling_size_MHz": 3.14, "highest_NQR_line_MHz": 0.933}}}, "structure": {"cell": {"a": 5.438, "b": 5.763, "c": 9.421, "beta": 124.72}, "sites": [["Li", "2a", 0, 0, 0], ["Nd", "4e", 0.2328, 0.0677, 0.7489], ["Os", "2d", 0.5, 0, 0.5], ["O", "4e", 0.1597, 0.1878, 0.4535], ["O", "4e", 0.2656, 0.7131, 0.4488], ["O", "4e", 0.3502, 0.0285, 0.2559]], "relaxed_in": "r²SCAN", "starting_structure": "a calculated one from the Materials Project"}, "ground_state": {"method": "r²SCAN", "program": "our DFT code", "energy_above_hull_meV_per_atom": 0, "magnetic_order_without_4f_moments": "antiferromagnetic"}, "notes_on_the_results": {"notes": ["In 10²¹ V/m², Vzz comes out as −10.8 (asymmetry 0.32) at Nd. That isn't given as a value, since the 4f electrons are frozen as a round shell, which leaves out their own gradient.", "By Löwdin's projections in our DFT code, Os's d orbitals hold 5.76 electrons, and dxy + dx²−y² − (dxz + dyz)/2 − dz² is 0.00, with z along the axis of Vzz. These counts move charge from anions to cations, so they compare only between sites with like neighbours, and to about 0.03 electron. A positive imbalance makes Vzz more positive, but uneven p orbitals, which aren't counted, often outweigh it.", "The gradients are those of the magnetic state, whose order, uneven filling of the orbitals or slight distortion can give a site a gradient or an asymmetry that the structure's symmetry forbids. Where it makes a site's atoms differ, the largest is given. Vzz runs from +2.68 to +3.13 at Os. An NQR line leaves out the hyperfine field of that order, which would split it.", "The remaining notes are on the crystal's structure and ground state.", "The ground state's band edges weren't searched for again with spin–orbit coupling, so its gap with that may be too wide.", "Without a U, the gap in r²SCAN of a compound with moments on an open d shell can be several times too narrow."]}, "run_times": {"this_property": ["Our DFT code, r²SCAN single point with electric field gradients (40 atoms, 96 k-points, spin-polarised): 6.5 min on 16 vCPUs (Intel Xeon).", "Our DFT code, r²SCAN single point (40 atoms, 96 k-points, spin-polarised): 87 s on 16 vCPUs (AMD EPYC).", "Together these used 2.1 vCPU-hours."]}}